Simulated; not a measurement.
{"formula": "CrRh2Te4", "space_group": "C2/m", "property": "surface energy and work function", "of": {"face": "(1 0 0)", "terminations": ["2 Te, with 2 Rh at 1.34 Å beneath it as cut", "Cr, with 2 Te at 1.54 Å beneath it as cut"]}, "method": {"name": "r²SCAN on a slab", "program": "dft", "known_error": "In our r²SCAN tests on four faces of Fe and Ni, work functions were 0.25 to 1.0 eV too low, and Fe's mean surface energy matched measurement; other magnets' are untested."}, "notes": ["The slab was started in the crystal's magnetic order, and no other was tried at the face.", "The surface stress is rough: in our test on one face of a metal, it went from 0.8 to 1.9 N/m with the mesh and the thickness.", "The moments are sizes, for each element's outermost atoms, however deep those lie. Each is within a sphere whose radius is about 0.4 of its atom's shortest bond, so a change in that bond at the face changes the value by that alone.", "The cut breaks 10.6 Cr–Te (2.79 to 2.83 Å) and 3.5 Cr–Rh (2.91 Å) bonds per nm², for the two new faces together.", "The slab's two sides differ, so its energy and stress are their means, and any pair of numbers is in the order of the terminations.", "The slab is bare and stoichiometric. A learned potential (PET-OMat) chose its cut and starting positions, from which r²SCAN relaxed it, with its middle held. A reconstruction may have been missed, and no other thickness was tried.", "The values leave out spin–orbit coupling.", "The remaining notes are on the crystal's structure and ground state.", "A non-collinear magnetic order, of which none was calculated, may be lower.", "r²SCAN can give a metal moments that are too large, or that the real one lacks, and can choose the wrong order."], "values": {"mean_surface_energy_J_per_m2": 0.55, "work_function_eV": [5.12, 3.64], "mean_tensile_surface_stress_averaged_over_directions_N_per_m": 0.8, "outer_atoms_move_out_from_slab_middle_A": [{"Te": -0.06}, {"Cr": -0.11}], "moment_within_spheres_of_topmost_atoms_μB": [{"Cr": 3.45}, {"Cr": 3.94}], "their_moment_within_spheres_in_the_crystal_μB": [{"Cr": 3.55}, {"Cr": 3.55}]}, "structure": {"cell": {"a": 13.431, "b": 4.037, "c": 7.032, "beta": 120.96}, "sites": [["Cr", "2a", 0, 0, 0], ["Rh", "4i", 0.2529, 0, 0.2632], ["Te", "4i", 0.1334, 0, 0.4688], ["Te", "4i", 0.3666, 0, 0.0343]], "relaxed_in": "r²SCAN", "starting_structure": "a calculated one from the Materials Project", "slab": {"atoms": 28, "thickness_A": 11.5, "surface_cell": {"a": 4.04, "b": 14.06, "gamma": 90.0}}}, "ground_state": {"method": "r²SCAN", "program": "dft", "energy_above_hull_meV_per_atom": 12, "magnetic_order": "antiferromagnetic"}, "notes_on_the_results": {"notes": ["Another cut of this face gives 0.5 J/m²."]}, "run_times": {"this_property": ["The learned potential PET-OMat, first guess at the structure, which DFT may not use (14 atoms): 7 s on 4 vCPUs (Intel Xeon).", "The learned potential PET-OMat, screening and relaxations of candidate slabs, 3 runs (at most 96 atoms): from 36 s (1 face) to 4.2 min (16 faces) on 16 vCPUs, summing to 5.5 min.", "r²SCAN relaxation in a fixed cell, 5 runs (spin-polarised, cell with vacuum): from 48 s (28 atoms, 27 k-points, 5 steps) to 2.6 min (14 atoms, 81 k-points, 5 steps) on 16 vCPUs, summing to 7.6 min.", "r²SCAN single point, 9 runs (spin-polarised): from 60 s (28 atoms, 70 k-points, cell with vacuum) to 2.6 min (28 atoms, 336 k-points) on 16 vCPUs (AMD EPYC), summing to 17 min.", "Together these used 7.9 vCPU-hours.", "These runs were for 5 cuts of its faces together."]}}